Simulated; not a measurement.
{"formula": "YOF", "space_group": "Pbca", "property": "infrared spectrum", "method": {"name": "r²SCAN, from the harmonic vibrations at Γ and the Born charges", "program": "dft", "known_error": "In our tests of r²SCAN on 200 measured infrared and Raman lines of 41 crystals, half of the frequencies were within 1.6% and nine in ten within 7%, soft ones worst, but no intensity was compared with a measurement."}, "notes": ["By symmetry, the optical modes are 18Ag + 18B1g + 18B2g + 18B3g, seen in Raman spectra alone; 17B1u + 17B2u + 17B3u, seen in infrared spectra alone; and 18Au, seen in neither.", "Only a few kinds of bond are examined in naming a mode's motion, so it may also stretch others.", "The lines are at their harmonic, transverse frequencies. Stability away from Γ wasn't calculated. Intensities are areas, averaged over directions and for a mole of the formula as it's written. A relative one has the largest as 100, and is null where symmetry forbids the line. Brackets give the direction of the field that is absorbed. Only the main shares of the kinetic energy are given.", "The remaining notes are on the crystal's structure and ground state.", "The gap in r²SCAN is typically 20 to 30% too narrow, by our tests."], "caution": "Some of these results are doubtful; see the notes after them.", "values": {"infrared_active_lines": 51, "strongest_line_cm-1": 258, "its_intensity_km_per_mol": 323, "total_intensity_km_per_mol": 1772, "highest_polar_longitudinal_frequency_cm-1": 595, "lines": [{"frequency_cm-1": 79, "symmetry": "B1g", "relative_intensity": null, "raman_active": true, "kinetic_energy": "F 62%, Y 34%"}, {"frequency_cm-1": 87, "symmetry": "Ag", "relative_intensity": null, "raman_active": true, "kinetic_energy": "Y 74%"}, {"frequency_cm-1": 88, "symmetry": "Au", "relative_intensity": null, "raman_active": false, "kinetic_energy": "Y 64%, F 19%, O 17%"}, {"frequency_cm-1": 95, "symmetry": "B2g", "relative_intensity": null, "raman_active": true, "kinetic_energy": "Y 74%, F 15%"}, {"frequency_cm-1": 96, "symmetry": "B1u (∥ c)", "relative_intensity": 0, "raman_active": false, "kinetic_energy": "Y 73%, F 17%"}, {"frequency_cm-1": 97, "symmetry": "B2u (∥ b)", "relative_intensity": 0, "raman_active": false, "kinetic_energy": "Y 75%"}, {"frequency_cm-1": 100, "symmetry": "Ag", "relative_intensity": null, "raman_active": true, "kinetic_energy": "Y 70%, F 22%"}, {"frequency_cm-1": 100, "symmetry": "Au", "relative_intensity": null, "raman_active": false, "kinetic_energy": "Y 78%"}, {"frequency_cm-1": 110, "symmetry": "B2u (∥ b)", "relative_intensity": 0, "raman_active": false, "kinetic_energy": "F 84%", "motion": "stretches Y–F"}, {"frequency_cm-1": 111, "symmetry": "Ag", "relative_intensity": null, "raman_active": true, "kinetic_energy": "F 73%, Y 26%", "motion": "stretches Y–F"}, {"frequency_cm-1": 118, "symmetry": "B3u (∥ a)", "relative_intensity": 2, "raman_active": false, "kinetic_energy": "F 55%, Y 42%", "motion": "stretches Y–F"}, {"frequency_cm-1": 121, "symmetry": "B1g", "relative_intensity": null, "raman_active": true, "kinetic_energy": "Y 64%, F 22%", "motion": "stretches Y–F"}, {"frequency_cm-1": 129, "symmetry": "Au", "relative_intensity": null, "raman_active": false, "kinetic_energy": "Y 89%"}, {"frequency_cm-1": 131, "symmetry": "B2g", "relative_intensity": null, "raman_active": true, "kinetic_energy": "Y 92%"}, {"frequency_cm-1": 134, "symmetry": "B1g", "relative_intensity": null, "raman_active": true, "kinetic_energy": "Y 79%"}, {"frequency_cm-1": 135, "symmetry": "B3g", "relative_intensity": null, "raman_active": true, "kinetic_energy": "Y 67%, F 20%"}, {"frequency_cm-1": 136, "symmetry": "B3u (∥ a)", "relative_intensity": 2, "raman_active": false, "kinetic_energy": "Y 57%, F 38%", "motion": "stretches Y–F"}, {"frequency_cm-1": 150, "symmetry": "B2g", "relative_intensity": null, "raman_active": true, "kinetic_energy": "Y 84%"}, {"frequency_cm-1": 150, "symmetry": "B1u (∥ c)", "relative_intensity": 0, "raman_active": false, "kinetic_energy": "Y 64%, F 23%"}, {"frequency_cm-1": 152, "symmetry": "Au", "relative_intensity": null, "raman_active": false, "kinetic_energy": "F 48%, Y 37%, O 16%"}, {"frequency_cm-1": 152, "symmetry": "B3g", "relative_intensity": null, "raman_active": true, "kinetic_energy": "Y 99%"}, {"frequency_cm-1": 153, "symmetry": "B1g", "relative_intensity": null, "raman_active": true, "kinetic_energy": "F 74%, O 19%", "motion": "stretches Y–F"}, {"frequency_cm-1": 153, "symmetry": "B2u (∥ b)", "relative_intensity": 1, "raman_active": false, "kinetic_energy": "Y 90%"}, {"frequency_cm-1": 158, "symmetry": "Ag", "relative_intensity": null, "raman_active": true, "kinetic_energy": "Y 89%"}, {"frequency_cm-1": 161, "symmetry": "B1u (∥ c)", "relative_intensity": 0, "raman_active": false, "kinetic_energy": "Y 98%"}, {"frequency_cm-1": 166, "symmetry": "B3u (∥ a)", "relative_intensity": 2, "raman_active": false, "kinetic_energy": "Y 97%"}, {"frequency_cm-1": 169, "symmetry": "B3g", "relative_intensity": null, "raman_active": true, "kinetic_energy": "Y 97%"}, {"frequency_cm-1": 172, "symmetry": "Au", "relative_intensity": null, "raman_active": false, "kinetic_energy": "Y 78%, F 18%"}, {"frequency_cm-1": 172, "symmetry": "B2g", "relative_intensity": null, "raman_active": true, "kinetic_energy": "Y 99%"}, {"frequency_cm-1": 175, "symmetry": "B2u (∥ b)", "relative_intensity": 0, "raman_active": false, "kinetic_energy": "F 41%, Y 40%, O 19%", "motion": "stretches Y–F"}, {"frequency_cm-1": 177, "symmetry": "B3g", "relative_intensity": null, "raman_active": true, "kinetic_energy": "Y 94%"}, {"frequency_cm-1": 180, "symmetry": "B2g", "relative_intensity": null, "raman_active": true, "kinetic_energy": "F 67%, O 29%", "motion": "stretches Y–F"}, {"frequency_cm-1": 181, "symmetry": "B3u (∥ a)", "relative_intensity": 8, "raman_active": false, "kinetic_energy": "F 59%, O 21%, Y 21%", "motion": "stretches Y–F"}, {"frequency_cm-1": 185, "symmetry": "Ag", "relative_intensity": null, "raman_active": true, "kinetic_energy": "F 77%, O 19%", "motion": "stretches Y–F"}, {"frequency_cm-1": 190, "symmetry": "Ag", "relative_intensity": null, "raman_active": true, "kinetic_energy": "Y 78%"}, {"frequency_cm-1": 192, "symmetry": "B3g", "relative_intensity": null, "raman_active": true, "kinetic_energy": "Y 59%, F 22%, O 19%"}, {"frequency_cm-1": 194, "symmetry": "B1g", "relative_intensity": null, "raman_active": true, "kinetic_energy": "Y 85%"}, {"frequency_cm-1": 196, "symmetry": "B3u (∥ a)", "relative_intensity": 3, "raman_active": false, "kinetic_energy": "Y 70%, F 24%"}, {"frequency_cm-1": 196, "symmetry": "B2u (∥ b)", "relative_intensity": 0, "raman_active": false, "kinetic_energy": "Y 50%, F 44%", "motion": "stretches Y–F"}, {"frequency_cm-1": 197, "symmetry": "B1g", "relative_intensity": null, "raman_active": true, "kinetic_energy": "F 72%, O 23%", "motion": "stretches Y–F"}, {"frequency_cm-1": 206, "symmetry": "B2u (∥ b)", "relative_intensity": 0, "raman_active": false, "kinetic_energy": "Y 68%, F 18%"}, {"frequency_cm-1": 211, "symmetry": "B2g", "relative_intensity": null, "raman_active": true, "kinetic_energy": "F 44%, Y 40%, O 16%", "motion": "stretches Y–F"}, {"frequency_cm-1": 212, "symmetry": "B1g", "relative_intensity": null, "raman_active": true, "kinetic_energy": "Y 96%"}, {"frequency_cm-1": 214, "symmetry": "Au", "relative_intensity": null, "raman_active": false, "kinetic_energy": "F 53%, Y 26%, O 21%", "motion": "stretches Y–F"}, {"frequency_cm-1": 215, "symmetry": "B1u (∥ c)", "relative_intensity": 4, "raman_active": false, "kinetic_energy": "Y 92%"}, {"frequency_cm-1": 216, "symmetry": "B3u (∥ a)", "relative_intensity": 0, "raman_active": false, "kinetic_energy": "Y 51%, F 44%"}, {"frequency_cm-1": 217, "symmetry": "Ag", "relative_intensity": null, "raman_active": true, "kinetic_energy": "F 62%, O 20%, Y 18%", "motion": "stretches Y–F"}, {"frequency_cm-1": 219, "symmetry": "B2u (∥ b)", "relative_intensity": 5, "raman_active": false, "kinetic_energy": "F 74%, Y 19%", "motion": "stretches Y–F"}, {"frequency_cm-1": 220, "symmetry": "Au", "relative_intensity": null, "raman_active": false, "kinetic_energy": "Y 67%, F 28%"}, {"frequency_cm-1": 221, "symmetry": "B3g", "relative_intensity": null, "raman_active": true, "kinetic_energy": "F 60%, Y 35%", "motion": "stretches Y–F"}, {"frequency_cm-1": 222, "symmetry": "B2g", "relative_intensity": null, "raman_active": true, "kinetic_energy": "F 46%, Y 43%", "motion": "stretches Y–F and Y–O"}, {"frequency_cm-1": 222, "symmetry": "B3u (∥ a)", "relative_intensity": 0, "raman_active": false, "kinetic_energy": "F 47%, Y 47%", "motion": "stretches Y–F"}, {"frequency_cm-1": 226, "symmetry": "B1u (∥ c)", "relative_intensity": 1, "raman_active": false, "kinetic_energy": "F 64%, Y 33%", "motion": "stretches Y–F"}, {"frequency_cm-1": 229, "symmetry": "Ag", "relative_intensity": null, "raman_active": true, "kinetic_energy": "Y 98%"}, {"frequency_cm-1": 230, "symmetry": "B3g", "relative_intensity": null, "raman_active": true, "kinetic_energy": "F 58%, Y 31%", "motion": "stretches Y–F"}, {"frequency_cm-1": 230, "symmetry": "B2u (∥ b)", "relative_intensity": 0, "raman_active": false, "kinetic_energy": "F 64%, O 19%, Y 16%", "motion": "stretches Y–F"}, {"frequency_cm-1": 232, "symmetry": "B2g", "relative_intensity": null, "raman_active": true, "kinetic_energy": "F 50%, Y 46%", "motion": "stretches Y–F"}, {"frequency_cm-1": 232, "symmetry": "Au", "relative_intensity": null, "raman_active": false, "kinetic_energy": "F 56%, Y 38%", "motion": "stretches Y–F"}, {"frequency_cm-1": 234, "symmetry": "B1u (∥ c)", "relative_intensity": 85, "raman_active": false, "kinetic_energy": "F 64%, Y 32%", "motion": "stretches Y–F"}, {"frequency_cm-1": 235, "symmetry": "B1g", "relative_intensity": null, "raman_active": true, "kinetic_energy": "Y 83%, F 15%"}, {"frequency_cm-1": 238, "symmetry": "Au", "relative_intensity": null, "raman_active": false, "kinetic_energy": "Y 78%, F 20%"}, {"frequency_cm-1": 238, "symmetry": "B3u (∥ a)", "relative_intensity": 3, "raman_active": false, "kinetic_energy": "Y 69%, F 22%"}, {"frequency_cm-1": 241, "symmetry": "B3g", "relative_intensity": null, "raman_active": true, "kinetic_energy": "Y 94%"}, {"frequency_cm-1": 243, "symmetry": "B1u (∥ c)", "relative_intensity": 0, "raman_active": false, "kinetic_energy": "Y 47%, F 42%", "motion": "stretches Y–F"}, {"frequency_cm-1": 247, "symmetry": "B3u (∥ a)", "relative_intensity": 47, "raman_active": false, "kinetic_energy": "F 57%, Y 27%, O 16%", "motion": "stretches Y–F"}, {"frequency_cm-1": 248, "symmetry": "Ag", "relative_intensity": null, "raman_active": true, "kinetic_energy": "F 59%, Y 25%, O 16%", "motion": "stretches Y–F"}, {"frequency_cm-1": 249, "symmetry": "B1g", "relative_intensity": null, "raman_active": true, "kinetic_energy": "Y 95%"}, {"frequency_cm-1": 252, "symmetry": "B1u (∥ c)", "relative_intensity": 10, "raman_active": false, "kinetic_energy": "Y 73%, F 23%", "motion": "stretches Y–F"}, {"frequency_cm-1": 253, "symmetry": "Au", "relative_intensity": null, "raman_active": false, "kinetic_energy": "F 59%, Y 25%, O 16%", "motion": "stretches Y–F"}, {"frequency_cm-1": 258, "symmetry": "B2u (∥ b)", "relative_intensity": 100, "raman_active": false, "kinetic_energy": "F 64%, Y 23%", "motion": "stretches Y–F"}, {"frequency_cm-1": 293, "symmetry": "Ag", "relative_intensity": null, "raman_active": true, "kinetic_energy": "Y 92%"}, {"frequency_cm-1": 295, "symmetry": "B2u (∥ b)", "relative_intensity": 0, "raman_active": false, "kinetic_energy": "Y 97%"}, {"frequency_cm-1": 296, "symmetry": "B2g", "relative_intensity": null, "raman_active": true, "kinetic_energy": "Y 95%"}, {"frequency_cm-1": 302, "symmetry": "B3g", "relative_intensity": null, "raman_active": true, "kinetic_energy": "F 95%", "motion": "stretches Y–F"}, {"frequency_cm-1": 304, "symmetry": "B1u (∥ c)", "relative_intensity": 3, "raman_active": false, "kinetic_energy": "F 94%", "motion": "stretches Y–F"}, {"frequency_cm-1": 313, "symmetry": "B1u (∥ c)", "relative_intensity": 0, "raman_active": false, "kinetic_energy": "F 96%", "motion": "stretches Y–F"}, {"frequency_cm-1": 316, "symmetry": "B3u (∥ a)", "relative_intensity": 5, "raman_active": false, "kinetic_energy": "F 76%, O 18%", "motion": "stretches Y–F"}, {"frequency_cm-1": 319, "symmetry": "Au", "relative_intensity": null, "raman_active": false, "kinetic_energy": "F 95%", "motion": "stretches Y–F"}, {"frequency_cm-1": 319, "symmetry": "B2u (∥ b)", "relative_intensity": 0, "raman_active": false, "kinetic_energy": "O 63%, F 26%", "motion": "stretches Y–O"}, {"frequency_cm-1": 320, "symmetry": "B3g", "relative_intensity": null, "raman_active": true, "kinetic_energy": "F 97%", "motion": "stretches Y–F"}, {"frequency_cm-1": 321, "symmetry": "Ag", "relative_intensity": null, "raman_active": true, "kinetic_energy": "O 50%, F 43%", "motion": "stretches Y–O and Y–F"}, {"frequency_cm-1": 321, "symmetry": "B2g", "relative_intensity": null, "raman_active": true, "kinetic_energy": "F 98%", "motion": "stretches Y–F"}, {"frequency_cm-1": 322, "symmetry": "B1g", "relative_intensity": null, "raman_active": true, "kinetic_energy": "F 79%", "motion": "stretches Y–F"}, {"frequency_cm-1": 326, "symmetry": "B3u (∥ a)", "relative_intensity": 84, "raman_active": false, "kinetic_energy": "O 75%", "motion": "stretches Y–O"}, {"frequency_cm-1": 327, "symmetry": "B1g", "relative_intensity": null, "raman_active": true, "kinetic_energy": "O 72%, F 17%", "motion": "stretches Y–O"}, {"frequency_cm-1": 338, "symmetry": "B3g", "relative_intensity": null, "raman_active": true, "kinetic_energy": "F 85%", "motion": "stretches Y–F"}, {"frequency_cm-1": 340, "symmetry": "Ag", "relative_intensity": null, "raman_active": true, "kinetic_energy": "F 49%, O 44%", "motion": "stretches Y–O and Y–F"}, {"frequency_cm-1": 341, "symmetry": "B2g", "relative_intensity": null, "raman_active": true, "kinetic_energy": "F 80%, O 16%", "motion": "stretches Y–F"}, {"frequency_cm-1": 342, "symmetry": "B1u (∥ c)", "relative_intensity": 0, "raman_active": false, "kinetic_energy": "F 86%", "motion": "stretches Y–F"}, {"frequency_cm-1": 346, "symmetry": "B1g", "relative_intensity": null, "raman_active": true, "kinetic_energy": "F 82%, O 16%", "motion": "stretches Y–F"}, {"frequency_cm-1": 348, "symmetry": "Ag", "relative_intensity": null, "raman_active": true, "kinetic_energy": "F 85%", "motion": "stretches Y–F"}, {"frequency_cm-1": 350, "symmetry": "Au", "relative_intensity": null, "raman_active": false, "kinetic_energy": "F 77%, O 21%", "motion": "stretches Y–F"}, {"frequency_cm-1": 353, "symmetry": "B2g", "relative_intensity": null, "raman_active": true, "kinetic_energy": "F 66%, O 29%", "motion": "stretches Y–F"}, {"frequency_cm-1": 353, "symmetry": "B3g", "relative_intensity": null, "raman_active": true, "kinetic_energy": "F 72%, O 27%", "motion": "stretches Y–F"}, {"frequency_cm-1": 353, "symmetry": "B3u (∥ a)", "relative_intensity": 9, "raman_active": false, "kinetic_energy": "F 64%, O 33%", "motion": "stretches Y–F and Y–O"}, {"frequency_cm-1": 358, "symmetry": "B2u (∥ b)", "relative_intensity": 1, "raman_active": false, "kinetic_energy": "O 49%, F 46%", "motion": "stretches Y–O and Y–F"}, {"frequency_cm-1": 366, "symmetry": "B1g", "relative_intensity": null, "raman_active": true, "kinetic_energy": "O 51%, F 44%", "motion": "stretches Y–O and Y–F"}, {"frequency_cm-1": 373, "symmetry": "B1u (∥ c)", "relative_intensity": 0, "raman_active": false, "kinetic_energy": "O 84%", "motion": "stretches Y–O"}, {"frequency_cm-1": 375, "symmetry": "B2u (∥ b)", "relative_intensity": 41, "raman_active": false, "kinetic_energy": "O 81%, F 15%", "motion": "stretches Y–O"}, {"frequency_cm-1": 375, "symmetry": "B1u (∥ c)", "relative_intensity": 1, "raman_active": false, "kinetic_energy": "O 96%", "motion": "stretches Y–O"}, {"frequency_cm-1": 375, "symmetry": "Au", "relative_intensity": null, "raman_active": false, "kinetic_energy": "O 76%, F 20%", "motion": "stretches Y–O"}, {"frequency_cm-1": 376, "symmetry": "B3g", "relative_intensity": null, "raman_active": true, "kinetic_energy": "O 95%", "motion": "stretches Y–O"}, {"frequency_cm-1": 380, "symmetry": "Ag", "relative_intensity": null, "raman_active": true, "kinetic_energy": "O 76%, F 18%", "motion": "stretches Y–O"}, {"frequency_cm-1": 381, "symmetry": "B3u (∥ a)", "relative_intensity": 2, "raman_active": false, "kinetic_energy": "O 86%", "motion": "stretches Y–O"}, {"frequency_cm-1": 384, "symmetry": "B1u (∥ c)", "relative_intensity": 87, "raman_active": false, "kinetic_energy": "O 81%", "motion": "stretches Y–O"}, {"frequency_cm-1": 410, "symmetry": "B2g", "relative_intensity": null, "raman_active": true, "kinetic_energy": "O 57%, F 38%", "motion": "stretches Y–O"}, {"frequency_cm-1": 412, "symmetry": "B1g", "relative_intensity": null, "raman_active": true, "kinetic_energy": "F 51%, O 45%", "motion": "stretches Y–F and Y–O"}, {"frequency_cm-1": 418, "symmetry": "Ag", "relative_intensity": null, "raman_active": true, "kinetic_energy": "O 71%, F 29%", "motion": "stretches Y–O"}, {"frequency_cm-1": 423, "symmetry": "B3g", "relative_intensity": null, "raman_active": true, "kinetic_energy": "O 70%, F 29%", "motion": "stretches Y–O"}, {"frequency_cm-1": 423, "symmetry": "B2g", "relative_intensity": null, "raman_active": true, "kinetic_energy": "O 67%, F 33%", "motion": "stretches Y–O and Y–F"}, {"frequency_cm-1": 425, "symmetry": "Au", "relative_intensity": null, "raman_active": false, "kinetic_energy": "O 66%, F 33%", "motion": "stretches Y–O and Y–F"}, {"frequency_cm-1": 431, "symmetry": "B3g", "relative_intensity": null, "raman_active": true, "kinetic_energy": "O 71%, F 25%", "motion": "stretches Y–O"}, {"frequency_cm-1": 433, "symmetry": "B3u (∥ a)", "relative_intensity": 6, "raman_active": false, "kinetic_energy": "O 71%, F 26%", "motion": "stretches Y–O"}, {"frequency_cm-1": 436, "symmetry": "B2u (∥ b)", "relative_intensity": 1, "raman_active": false, "kinetic_energy": "O 67%, F 30%", "motion": "stretches Y–O"}, {"frequency_cm-1": 437, "symmetry": "Ag", "relative_intensity": null, "raman_active": true, "kinetic_energy": "O 79%, F 20%", "motion": "stretches Y–O"}, {"frequency_cm-1": 441, "symmetry": "B2g", "relative_intensity": null, "raman_active": true, "kinetic_energy": "O 70%, F 29%", "motion": "stretches Y–O"}, {"frequency_cm-1": 444, "symmetry": "B1g", "relative_intensity": null, "raman_active": true, "kinetic_energy": "O 81%, F 17%", "motion": "stretches Y–O"}, {"frequency_cm-1": 445, "symmetry": "Au", "relative_intensity": null, "raman_active": false, "kinetic_energy": "O 74%, F 23%", "motion": "stretches Y–O"}, {"frequency_cm-1": 447, "symmetry": "B1g", "relative_intensity": null, "raman_active": true, "kinetic_energy": "O 77%, F 22%", "motion": "stretches Y–O"}, {"frequency_cm-1": 451, "symmetry": "B3u (∥ a)", "relative_intensity": 13, "raman_active": false, "kinetic_energy": "O 75%, F 24%", "motion": "stretches Y–O"}, {"frequency_cm-1": 455, "symmetry": "B2u (∥ b)", "relative_intensity": 5, "raman_active": false, "kinetic_energy": "O 74%, F 24%", "motion": "stretches Y–O"}, {"frequency_cm-1": 460, "symmetry": "Ag", "relative_intensity": null, "raman_active": true, "kinetic_energy": "O 89%", "motion": "stretches Y–O"}, {"frequency_cm-1": 464, "symmetry": "Au", "relative_intensity": null, "raman_active": false, "kinetic_energy": "O 71%, F 24%", "motion": "stretches Y–O"}, {"frequency_cm-1": 465, "symmetry": "B1u (∥ c)", "relative_intensity": 0, "raman_active": false, "kinetic_energy": "O 77%, F 22%", "motion": "stretches Y–O"}, {"frequency_cm-1": 480, "symmetry": "B2g", "relative_intensity": null, "raman_active": true, "kinetic_energy": "O 86%", "motion": "stretches Y–O"}, {"frequency_cm-1": 488, "symmetry": "B3g", "relative_intensity": null, "raman_active": true, "kinetic_energy": "O 88%", "motion": "stretches Y–O"}, {"frequency_cm-1": 502, "symmetry": "B3u (∥ a)", "relative_intensity": 0, "raman_active": false, "kinetic_energy": "O 75%, F 16%", "motion": "stretches Y–O"}, {"frequency_cm-1": 515, "symmetry": "B1g", "relative_intensity": null, "raman_active": true, "kinetic_energy": "O 81%", "motion": "stretches Y–O"}, {"frequency_cm-1": 516, "symmetry": "B2u (∥ b)", "relative_intensity": 12, "raman_active": false, "kinetic_energy": "O 76%, F 22%", "motion": "stretches Y–O"}, {"frequency_cm-1": 550, "symmetry": "Ag", "relative_intensity": null, "raman_active": true, "kinetic_energy": "O 83%, F 16%", "motion": "stretches Y–O"}, {"frequency_cm-1": 550, "symmetry": "Au", "relative_intensity": null, "raman_active": false, "kinetic_energy": "O 91%", "motion": "stretches Y–O"}, {"frequency_cm-1": 554, "symmetry": "B2g", "relative_intensity": null, "raman_active": true, "kinetic_energy": "O 92%", "motion": "stretches Y–O"}, {"frequency_cm-1": 564, "symmetry": "B1u (∥ c)", "relative_intensity": 0, "raman_active": false, "kinetic_energy": "O 87%", "motion": "stretches Y–O"}, {"frequency_cm-1": 572, "symmetry": "B3u (∥ a)", "relative_intensity": 0, "raman_active": false, "kinetic_energy": "O 79%", "motion": "stretches Y–O"}, {"frequency_cm-1": 573, "symmetry": "B2u (∥ b)", "relative_intensity": 0, "raman_active": false, "kinetic_energy": "O 79%", "motion": "stretches Y–O"}, {"frequency_cm-1": 579, "symmetry": "B1g", "relative_intensity": null, "raman_active": true, "kinetic_energy": "O 84%", "motion": "stretches Y–O"}, {"frequency_cm-1": 582, "symmetry": "B3g", "relative_intensity": null, "raman_active": true, "kinetic_energy": "O 87%", "motion": "stretches Y–O"}, {"frequency_cm-1": 587, "symmetry": "Au", "relative_intensity": null, "raman_active": false, "kinetic_energy": "O 96%", "motion": "stretches Y–O"}, {"frequency_cm-1": 589, "symmetry": "B3g", "relative_intensity": null, "raman_active": true, "kinetic_energy": "O 91%", "motion": "stretches Y–O"}, {"frequency_cm-1": 592, "symmetry": "B2g", "relative_intensity": null, "raman_active": true, "kinetic_energy": "O 96%", "motion": "stretches Y–O"}, {"frequency_cm-1": 592, "symmetry": "B1u (∥ c)", "relative_intensity": 0, "raman_active": false, "kinetic_energy": "O 95%", "motion": "stretches Y–O"}]}, "structure": {"cell": {"a": 5.427, "b": 10.813, "c": 10.738}, "sites": [["Y", "8c", 0.2115, 0.0139, 0.1257], ["Y", "8c", 0.2407, 0.2367, 0.3758], ["O", "8c", 0.0078, 0.6321, 0.5048], ["O", "8c", 0.019, 0.625, 0.2419], ["F", "8c", 0.0084, 0.6161, 0.9922], ["F", "8c", 0.0118, 0.1253, 0.742]], "relaxed_in": "r²SCAN", "starting_structure": "a calculated one from the Open Quantum Materials Database"}, "ground_state": {"method": "r²SCAN", "program": "dft", "energy_above_hull_meV_per_atom": 23, "magnetic_order": "none"}, "notes_on_the_results": {"notes": ["The second strongest line, at 384 cm⁻¹, is 87% as strong as the strongest, so a small error could make them change places.", "The Born charges, as means over directions and each element's atoms, are 3.72 for Y, −2.34 for O and −1.38 for F.", "The remaining notes are on the crystal's structure and ground state.", "The crystal lies 23 meV per atom above another structure of this formula, a measured one (COD 2106385) in space group R-3m."]}, "run_times": {"this_property": ["r²SCAN DFPT Γ-point phonons, permittivity and Born charges with their ground state (48 atoms, 24 k-points, further k-points of its own for the field's response): 3.3 min on 16 vCPUs (AMD EPYC)."]}}